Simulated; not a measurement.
{"formula": "C4H14Li2O12P4", "space_group": "C2/c", "property": "electric field gradients and quadrupole couplings", "method": {"name": "r²SCAN+rVV10", "program": "dft", "known_error": "In our tests on 74 crystals, 83 quadrupole couplings of various elements lay typically 10% from the measured ones, and within 25% four times in five, though small ones can be far off."}, "notes": ["The gradients are for atoms at rest. Vzz is the tensor's principal value of largest size. A coupling is the size of eQVzz/h, for the isotope's tabulated quadrupole moment Q (Stone, IAEA, INDC(NDS)-0833, 2021). A site's number counts its element's sites in the structure's order.", "Our tests had no ²H. Where water or a CH₃, NH₃ or NH₄ group turns, a measured coupling is an average, and can be far smaller.", "The remaining notes are on the crystal's structure and ground state.", "Another structure of this formula may hold other molecules, as an isomer does, and then isn't a form of the same compound.", "The gap in r²SCAN+rVV10 is typically 20 to 30% too narrow, by our tests."], "caution": "Some of these results are doubtful; see the notes after them.", "values": {"sites": {"Li": {"Vzz_1e21_V_per_m2": 0.11, "asymmetry": 0.15, "Vzz_axis": "along c", "isotope": "7Li", "quadrupole_coupling_size_MHz": 0.107, "highest_NQR_line_MHz": 0.054}, "H1": {"Vzz_1e21_V_per_m2": 0.45, "asymmetry": 0.23, "isotope": "2H", "quadrupole_coupling_size_MHz": 0.031, "highest_NQR_line_MHz": 0.025}, "H2": {"Vzz_1e21_V_per_m2": 3.37, "asymmetry": 0.08, "isotope": "2H", "quadrupole_coupling_size_MHz": 0.233, "highest_NQR_line_MHz": 0.18}, "H3": {"Vzz_1e21_V_per_m2": 2.73, "asymmetry": 0.02, "isotope": "2H", "quadrupole_coupling_size_MHz": 0.189, "highest_NQR_line_MHz": 0.143}, "H4": {"Vzz_1e21_V_per_m2": 2.73, "asymmetry": 0.05, "isotope": "2H", "quadrupole_coupling_size_MHz": 0.189, "highest_NQR_line_MHz": 0.144}, "C": {"Vzz_1e21_V_per_m2": 0.99, "asymmetry": 0.47}, "P": {"Vzz_1e21_V_per_m2": 3.88, "asymmetry": 0.99}, "O1": {"Vzz_1e21_V_per_m2": 8.06, "asymmetry": 0.16, "isotope": "17O", "quadrupole_coupling_size_MHz": 4.99, "highest_NQR_line_MHz": 1.49}, "O2": {"Vzz_1e21_V_per_m2": 8.6, "asymmetry": 0.78, "isotope": "17O", "quadrupole_coupling_size_MHz": 5.33, "highest_NQR_line_MHz": 1.46}, "O3": {"Vzz_1e21_V_per_m2": 13.1, "asymmetry": 0.74, "isotope": "17O", "quadrupole_coupling_size_MHz": 8.09, "highest_NQR_line_MHz": 2.23}}}, "structure": {"cell": {"a": 16.465, "b": 8.95, "c": 4.763, "beta": 107.18}, "sites": [["Li", "4e", 0, 0.0046, 0.25], ["H", "4e", 0, 0.6451, 0.25], ["H", "8f", 0.1134, 0.3475, 0.4699], ["H", "8f", 0.2017, 0.132, 0.7775], ["H", "8f", 0.246, 0.1013, 0.1584], ["C", "8f", 0.2186, 0.1862, 0.9927], ["P", "8f", 0.1207, 0.2448, 0.0499], ["O", "8f", 0.0664, 0.113, 0.0712], ["O", "8f", 0.076, 0.3512, 0.7956], ["O", "8f", 0.1517, 0.3341, 0.3478]], "relaxed_in": "r²SCAN+rVV10", "starting_structure": "a measured one from the Crystallography Open Database"}, "ground_state": {"method": "r²SCAN+rVV10", "program": "dft", "energy_above_hull_meV_per_atom": 44, "magnetic_order": "none"}, "notes_on_the_results": {"notes": ["Where the asymmetry is near 1, Vzz's sign and axis say little.", "The remaining notes are on the crystal's structure and ground state.", "The crystal's relaxation moved far from the starting structure.", "Its cell's c ends 12% shorter than in the measured structure from which it began, which is beyond the usual error.", "Another structure of this formula, in space group C2/c too but with its atoms arranged differently, lies 16 meV per atom below the crystal."]}, "run_times": {"this_property": ["r²SCAN+rVV10 single point with electric field gradients (36 atoms, 135 k-points): 10 s on 16 vCPUs (AMD EPYC)."]}}